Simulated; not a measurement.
{"formula": "CaMo6Te6", "space_group": "P-6", "property": "band gap", "method": {"name": "HSE06, without phonons or spin–orbit coupling, but for the values that name the coupling", "program": "dft", "known_error": "In our tests HSE06 closed several narrow gaps, of up to 0.3 eV, and an optical one of 0.75 eV. A zero can also be false where the real crystal has a lower symmetry."}, "notes": ["The calculation keeps the crystal's symmetry, so it could miss a gap that needs orbitals or charges to order, or atoms to pair."], "caution": "The crystal's structure or ground state is in some doubt; see the notes after the results.", "values": {"band_gap_eV": 0.0, "band_gap_with_spin_orbit_eV": 0.0}, "structure": {"cell": {"a": 9.116, "c": 4.577}, "sites": [["Ca", "1a", 0, 0, 0], ["Mo", "3j", 0.1938, 0.4827, 0], ["Mo", "3k", 0.1482, 0.6234, 0.5], ["Te", "3j", 0.426, 0.3656, 0], ["Te", "3k", 0.0281, 0.273, 0.5]], "relaxed_in": "r²SCAN+rVV10", "starting_structure": "a guess, made by putting other elements into another crystal's structure, and relaxing or resizing it with learned potentials"}, "ground_state": {"method": "r²SCAN+rVV10", "program": "dft", "energy_above_hull_meV_per_atom": 1, "band_gap_eV": 0.0, "band_gap_with_spin_orbit_eV": 0.0, "magnetic_order": "none"}, "notes_on_the_results": {"notes": ["The bands touch, cross or nearly do, so any gap is under 0.05 eV.", "The band edges aren't followed once the gap has closed, so how far the bands overlap or have crossed is unknown.", "When HSE06 is made self-consistent with spin–orbit coupling, any gap is still under 0.05 eV.", "The remaining notes are on the crystal's structure and ground state.", "The ground state's bands, in r²SCAN+rVV10, touch or overlap only slightly, and that functional can close a real gap."]}, "run_times": {"this_property": ["HSE06 single point with band energies (13 atoms, 54 k-points, bands at 4 k-points): 97 s on 16 vCPUs (AMD EPYC).", "HSE06 single point (13 atoms, 54 k-points): 51 s on 16 vCPUs (AMD EPYC).", "HSE06+SOC single point with band energies (13 atoms, 54 k-points, bands at 2 k-points): 11 min on 16 vCPUs (AMD EPYC).", "Together these used 3.7 vCPU-hours."]}}